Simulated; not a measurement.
{"formula": "AgZnIn2", "space_group": "R-3m", "property": "optical response and colour of a metal", "method": {"name": "r²SCAN", "program": "dft", "known_error": "In our tests on 21 metals, its reflectance near 633 nm missed the measured one by 4 percentage points in the median, but by 19 to 28 in copper, TiN and AuAl₂, and in an earlier test by 38 in VN."}, "notes": ["The spectrum is that of independent particles, without local fields or spin–orbit coupling. The free electrons' damping isn't calculated, but taken as 0.1 eV. The transitions between bands are smeared by 0.1 eV, and their lifetimes, which would smooth peaks and dips, are left out.", "A reflectance is a flat surface's at normal incidence, and the colour is that of its mirror reflection in daylight. They and ε are means over polarisations. The film is free-standing and has that mean ε, and the sunlight is AM1.5G. The sphere is far smaller than the wavelength, and a value for a range is a mean over photon energy.", "r²SCAN puts the filled d bands of Ag too high, so any transitions from them begin too low, in a true metal by some tenths of an eV.", "The lowest plasmon is taken as the first energy at which ε₁ rises through zero with an ε₂ under 2, or under 5 if that zero is sharp. The strongest peak of energy loss can lie far higher. Over 8 eV ε₁ often grazes zero, so the plasmon can be many eV wide, and another zero could have counted. Its energy hasn't been tested against measurement."], "values": {"unscreened_plasma_energy_of_free_electrons_eV": 8.09, "least_unscreened_plasma_energy_over_polarisations_eV": 6.56, "polarisation_of_plasmon_and_onset": "across c", "lowest_plasmon_eV": 10.57, "interband_onset_eV": null, "reflectance_percent": {"450 nm": 82, "550 nm": 81, "633 nm": 81, "650 nm": 80}, "permittivity_at_633_nm": {"ε1": -26, "ε2": 21}, "interband_ε2": {"0.5 eV": 103, "0.75 eV": 76, "1 eV": 50, "1.25 eV": 40, "1.5 eV": 27, "2 eV": 20, "3 eV": 9.0, "5 eV": 1.8}, "plasmonic_quality_−ε1/ε2_at_633_nm": 1.2, "colour_CIELAB": {"L*": 92, "a*": 0, "b*": 0, "C*": 0}, "sunlight_absorbed_by_an_opaque_piece_percent": 17, "daylight_through_a_10_nm_film_percent": 16, "width_of_hyperbolic_range_eV": 0.0, "absorption_of_a_small_sphere_in_water_um2_per_um3": {"400 to 700 nm": 6.4, "700 to 1350 nm": 2.0}, "mean_interband_ε2_from_800_to_2500_nm": 56}, "structure": {"cell": {"a": 3.285, "c": 26.438}, "sites": [["Ag", "3a", 0, 0, 0], ["Zn", "3b", 0, 0, 0.5], ["In", "6c", 0, 0, 0.2488]], "relaxed_in": "r²SCAN", "starting_structure": "a calculated one from the Alexandria database"}, "ground_state": {"method": "r²SCAN", "program": "dft", "energy_above_hull_meV_per_atom": 98, "magnetic_order": "none"}, "notes_on_the_results": {"notes": ["The free electrons' plasma energy is 8.09 eV (8.8 across c and 6.6 along c). The plasmon is given for light polarised across c, where the crystal conducts best. With the transitions between bands, the lowest plasmon lies at 10.57 eV, where that polarisation's ε₁ rises through zero and ε₂, with the free electrons' part, is 0.62.", "For light polarised across c, the ε₂ of the transitions between bands is already over 1 at 0.3 eV, the lowest energy that is looked at, so no onset is given. A clear window, in which it stays under 1 just above the plasmon, is looked for only where the plasmon lies under 5 eV.", "At 633 nm, by axis, ε is −35 + 15i across c and −6.1 + 34i along c. Depending on the polarisation, it reflects 88% across c and 65% along c, a contrast of 23 points.", "The absorption of a small sphere of it in water has no strong, clear peak between 0.5 and 5 eV, but rises to 187 μm² per μm³ by 5 eV. The sphere's plasmon needs ε₁ near −3.5 and a small ε₂."]}, "run_times": {"this_property": ["r²SCAN single point with independent-particle optics (4 atoms, 784 k-points, 56 bands, k·p interpolation between the k-points): 45 s on 4 vCPUs (Intel Xeon)."]}}